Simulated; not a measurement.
{"formula": "Ba2Sn", "space_group": "Pnma", "property": "point defect", "of": {"defect": "interstitial Sn"}, "method": {"name": "DD-RSH-CAM supercell at one k-point, with the atoms held where r²SCAN left them after a search in PBEsol, and corrected for its size", "program": "VASP 6.6.1, with our DFT code for the band gap and the permittivities, and pydefect 0.10.1 for the correction"}, "notes": ["Charges from +4 to 0 were calculated, in a supercell of 48 atoms whose images lie 13.8 Å apart. There, at one mean-value k-point, away from Γ, VASP relaxed 23 defect structures with PBEsol, and then, with r²SCAN, the best at each charge that the defect held. A relaxation stops, often at its first step in the second functional, once it is predicted to gain under 4 meV more in the first or 8 meV in the second, and that gain is counted. One that runs out of steps may have up to 50 meV left. The size correction (after Kumagai and Oba) uses a static permittivity of 23 to 30 by axis, from our DFT code's perturbation theory with r²SCAN. That functional gives this crystal a direct gap of only 0.25 eV, so the permittivity is a rough one, from a coarse k-mesh that avoids the points of high symmetry.", "VASP then ran DD-RSH-CAM on three of the defect's structures and on the perfect cell, with the atoms held. Those are the states that were stable in r²SCAN or might become so, and the hybrid hasn't tested any other charge. The valence-band top is the perfect cell's highest level, moved by r²SCAN's step from its k-point to the true top, and the gap of 0.2 eV is DD-RSH-CAM's by our DFT code. These values leave out spin–orbit coupling, which hardly changes the ground state's gap. DD-RSH-CAM's share of exact exchange falls from 100% at short range to 6% at long range, which is the inverse of the crystal's electronic permittivity, and is half way between at 0.4 Å.", "Each charge's spin was chosen at a k-point that splits degenerate levels, and in PBEsol unless another came close there, so a higher one may be the true one. Only its likeliest places were calculated, so a lower one may have been missed. Only the nearest neighbours are listed, so longer bonds may be left out."], "caution": "Some of these results are doubtful; see the notes after them.", "values": {"host_band_gap_eV": 0.24, "stable_charges": [1, 0], "further_charges_may_be_stable": true, "transition_levels": [{"charges": "+1/0", "above_valence_band_eV": 0.18, "below_conduction_band_eV": 0.07}]}, "structure": {"cell": {"a": 8.816, "b": 5.672, "c": 10.656}, "sites": [["Ba", "4c", 0.0202, 0.25, 0.178], ["Ba", "4c", 0.1533, 0.25, 0.5795], ["Sn", "4c", 0.2491, 0.25, 0.8975]], "relaxed_in": "r²SCAN", "starting_structure": "a calculated one from the Materials Project"}, "ground_state": {"method": "r²SCAN", "program": "our DFT code", "energy_above_hull_meV_per_atom": 0, "magnetic_order": "none"}, "notes_on_the_results": {"notes": ["Those differ slightly, which adds to the error of any difference between the runs, and can by itself fail a check.", "As the Fermi level rises through the gap, the defect's charge goes from +1 to 0. (+1/0) lies 0.18 eV above the valence-band top and 0.07 eV below the conduction-band bottom. No negative state was found to be stable in the gap.", "Counting from the valence-band top, the study from r²SCAN's energies, in HSE06's gap of 0.4 eV, has (+1/0) at 0.29 eV. That puts (+1/0) 0.08 eV below HSE06's conduction-band bottom.", "At a charge of +1, with one unpaired electron and 37% of the atoms' spin on one Sn, it has 2 Sn at 2.82 to 3.05 Å and 4 Ba at 3.25 to 3.40 Å. At a charge of 0, it has 2 Sn at 2.84 to 3.07 Å and 4 Ba at 3.23 to 3.36 Å.", "At a charge of +4 at least one starting structure didn't settle, or rearranged the whole cell, and is left out. No run was made at a negative charge, since the search stops where PBEsol shows no level of the defect's own for more electrons, so such a state isn't ruled out.", "The remaining notes are on the crystal's structure and ground state.", "In r²SCAN, a gap as narrow as this crystal's is often half the real one, or less."], "on_the_method": {"known_error": "This sort of defect wasn't checked systematically, but donors' levels deeper than 0.1 eV were 0.4 eV from measured ones on average, and anion vacancies' 0.2 eV."}}, "run_times": {"this_property": ["Our DFT code, r²SCAN DFPT permittivity and Born charges with their ground state (12 atoms, 90 k-points, further k-points of its own for the field's response): 85 s on 16 vCPUs (AMD EPYC).", "Our DFT code, RPA@r²SCAN dielectric matrix at one q-point with its ground state (12 atoms, 2 k-points, 2,223 empty bands, 100 eV screening cutoff): 1.9 min on 16 vCPUs (AMD EPYC).", "Our DFT code, DD-RSH-CAM single point (12 atoms, 45 k-points): 2.0 min on 32 vCPUs (AMD EPYC).", "Our DFT code, DD-RSH-CAM's screened stand-in single point with band energies, 3 runs (12 atoms, 45 k-points): from 3.0 min (bands at 3 k-points) to 4.9 min (bands at 7 k-points) on 32 vCPUs (AMD EPYC), summing to 12 min.", "Our DFT code, r²SCAN single point, 2 runs (12 atoms): 11 s (24 k-points) and 22 s (90 k-points) on 4 vCPUs (AMD EPYC).", "Our DFT code, HSE06 single point with band energies, 2 runs (12 atoms, 45 k-points): 2.4 min (bands at 3 k-points) and 3.1 min (bands at 7 k-points) on 32 vCPUs (AMD EPYC).", "Our DFT code, r²SCAN single point with band energies (12 atoms, 54 k-points, bands at 4 k-points): 16 s on 4 vCPUs (AMD EPYC).", "Our DFT code, r²SCAN DFPT permittivity and Born charges with their ground state (12 atoms, 16 k-points): 3.3 min on 16 vCPUs (AMD EPYC).", "Our DFT code, r²SCAN DFPT Γ-point phonons with their ground state (12 atoms, 16 k-points): 5.2 min on 16 vCPUs (AMD EPYC).", "pydefect, finite-size charge corrections, 21 runs: 2 to 3 s each on 4 vCPUs (Intel Xeon), summing to 44 s.", "Its runs, timed or not, include those on the perfect crystal, and the semilocal search for the defect's structures."]}}